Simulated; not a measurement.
{"formula": "Ru2Rh6Pt", "space_group": "C2/m", "property": "Bader charges", "method": {"name": "r²SCAN, with Bader's analysis of the density", "program": "our DFT code", "known_error": "In our tests on over 100 crystals, our DFT code's and VASP's mean charges of an element differed by 0.01 e in the median, and by about 0.3 e at most, in perchlorates, where our DFT code's match a calculation with all the electrons."}, "notes": ["Sites are numbered by element in the order of the structure's list, and are given only where an element's atoms differ by 0.05 e or more.", "A Bader charge is not an oxidation state: in a salt it's usually smaller, and in an alloy it also counts how the atoms share the space.", "Our own script averages the atoms' charges, and gives any maximum of the density on a bond between two like atoms of a non-metal or metalloid to those atoms.", "Electrons between the atoms, as in an electride, count as an atom's unless the density has a maximum there.", "The values leave out spin–orbit coupling."], "values": {"mean_charges_e": {"Ru": 0.27, "Rh": -0.02, "Pt": -0.39}, "charges_of_unlike_sites_e": {"Rh1": -0.04, "Rh2": -0.04, "Rh3": 0.01}, "mean_basin_volumes_Å3": {"Ru": 13.4, "Rh": 13.7, "Pt": 15.6}}, "structure": {"cell": {"a": 8.535, "b": 3.805, "c": 8.081, "beta": 108.47}, "sites": [["Ru", "4i", 0.3294, 0, 0.7731], ["Rh", "4i", 0.0012, 0, 0.6668], ["Rh", "4i", 0.3303, 0, 0.4459], ["Rh", "4i", 0.3327, 0, 0.1118], ["Pt", "2a", 0, 0, 0]], "relaxed_in": "r²SCAN", "starting_structure": "a calculated one from the Alexandria database"}, "ground_state": {"method": "r²SCAN", "program": "our DFT code", "energy_above_hull_meV_per_atom": 23, "magnetic_order": "none"}, "run_times": {"this_property": ["Our DFT code, r²SCAN single point with Bader charges (9 atoms, 735 k-points): 17 s on 16 vCPUs (AMD EPYC)."]}}